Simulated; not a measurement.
{"formula": "BeAlSiO4(OH)", "space_group": "P2_1/c", "property": "relaxed structure and ground state", "method": {"name": "revPBE+D3", "program": "dft", "in_general": "The crystal is relaxed with density functional theory in a plane-wave PAW code, using revPBE+D3, with spin. That is revPBE, a GGA functional, with the D3(BJ) correction for dispersion forces. DFT starts from a learned potential's guess (PET-MAD or PET-OMat) where that lies near the starting structure, and from the starting structure too where the guess goes far. A few collinear magnetic orders are tried wherever a moment survives, and the relaxation keeps the starting symmetry unless such an order lowers it. All this is at 0 K, for perfectly ordered crystals, without zero-point energy, spin–orbit coupling or a Hubbard U."}, "values": {"volume_Å3_per_atom": 8.72, "density_g_per_cm3": 3.07, "formation_energy_eV_per_atom": -2.49, "band_gap_eV": 5.71, "least_direct_gap_eV": 5.84, "magnetic_order": "none"}, "structure": {"cell": {"a": 4.647, "b": 14.318, "c": 4.795, "beta": 100.21}, "sites": [["Be", "4e", 0.0446, 0.1991, 0.3271], ["Al", "4e", 0.4577, 0.5558, 0.2479], ["H", "4e", 0.5146, 0.206, 0.4833], ["Si", "4e", 0.0357, 0.6001, 0.6776], ["O", "4e", 0.0294, 0.7006, 0.8454], ["O", "4e", 0.1499, 0.6228, 0.3777], ["O", "4e", 0.2608, 0.5308, 0.8821], ["O", "4e", 0.2929, 0.0545, 0.8975], ["O", "4e", 0.3823, 0.1702, 0.3436]], "relaxed_in": "revPBE+D3", "starting_structure": "a measured one from the Crystallography Open Database", "before_relaxation": {"space_group": "P2_1/c", "cell": {"a": 4.634, "b": 14.322, "c": 4.78, "beta": 100.31}, "sites": [["Be", "4e", 0.0429, 0.1994, 0.3259], ["Al", "4e", 0.4571, 0.5553, 0.2488], ["H", "4e", 0.489, 0.198, 0.437], ["Si", "4e", 0.0364, 0.6003, 0.6775], ["O", "4e", 0.0248, 0.6998, 0.8431], ["O", "4e", 0.1521, 0.623, 0.38], ["O", "4e", 0.263, 0.5324, 0.8818], ["O", "4e", 0.2887, 0.0531, 0.8994], ["O", "4e", 0.3794, 0.168, 0.3404]]}}, "measured": ["Measured at an unlisted temperature: a = 4.634 Å, b = 14.322 Å, c = 4.780 Å and β = 100.31° (Hazen et al., American Mineralogist 71, 977, 1986; COD 9001014). The relaxed volume is 0.6% larger. In the measured cell, the relaxed fractional coordinates put every atom but H within 0.04 Å of its measured place, and every H within 0.26 Å. A measured place of H is often rough, above all where it was found with X-rays, which hardly see H and put it too near the atom that it is bonded to."], "notes_on_the_results": {"notes": ["Relaxed BeAlSiO₄(OH): space group P2_1/c, 36 atoms in the primitive cell, 8.72 Å³ per atom, 3.07 g/cm³", "Neighbours: Be has 4 O at 1.61 to 1.67 Å [BeO₄ tetrahedron, angles 104 to 114°]. Al has 6 O at 1.86 to 1.98 Å [AlO₆ octahedron, angles 80 to 99°]. H has 1 O at 0.97 Å, and faces 1 O at 2.13 Å (O–H···O 135°). Si has 4 O (2 at 1.64 and 2 at 1.65 Å) [SiO₄ tetrahedron]. O1 has 1 Si at 1.65 Å and 2 Be at 1.66 and 1.67 Å. O2 has 1 Be at 1.63 Å, 1 Si at 1.65 Å and 1 Al at 1.91 Å. O3 and O4 have 1 Si at 1.64 Å and 2 Al at 1.86 to 1.98 Å. O5 has 1 H at 0.97 Å, 1 Be at 1.61 Å and 1 Al at 1.88 Å. The shortest Be–Si distance is 2.77 Å, Be–Be 2.81 Å, Al–Al 2.87 Å, Be–Al 3.08 Å, Al–Si 3.13 Å and Si–Si 3.32 Å.", "DFT ends in this structure both from the starting structure and from a learned potential's guess.", "Formation energy: −2.490 eV per atom, from hcp Be (space group P6_3/mmc), fcc Al (space group Fm-3m), H₂ molecules, Si (space group Fd-3m) and O₂ molecules.", "Magnetism: no moments survive from a start with parallel spins.", "Band gap (revPBE+D3): 5.71 eV, indirect, from the zone-boundary point k = (0, 0, 0.5) to Γ. The least direct gap is 5.84 eV, at Γ. Here k is in the reciprocal axes of the conventional cell."]}, "run_times": {"this_calculation": ["The learned potential PET-MAD, first guess at the structure, which DFT may not use (36 atoms): 20 s on 4 vCPUs (AMD EPYC).", "revPBE+D3 single point, 2 runs (36 atoms, 30 k-points, spin-polarised): 28 to 29 s each on 4 vCPUs (Intel Xeon).", "revPBE+D3 single point (36 atoms, 120 k-points): 8 s on 16 vCPUs (AMD EPYC).", "revPBE+D3 relaxation, 2 runs (36 atoms): 8 s (30 k-points, 6 steps) and 10 s (24 k-points, 7 steps) on 16 vCPUs.", "revPBE+D3 single point with band energies (36 atoms, 30 k-points, bands at 82 k-points): 12 s on 16 vCPUs (Intel Xeon).", "revPBE+D3 single point with band energies (36 atoms, 30 k-points, bands at 20 k-points): 16 s on 4 vCPUs (Intel Xeon).", "s-dftd3, D3 dispersion energies at several volumes (36 atoms): 1 s on 4 vCPUs (AMD EPYC).", "Together these used 16 vCPU-minutes."]}}